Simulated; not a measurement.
{"formula": "RhV2Se4", "space_group": "C2/m", "property": "magnetic moments under pressure", "method": {"name": "r²SCAN, from cells of slightly less and more volume with the shape and atoms relaxed, at 0 K", "program": "dft", "known_error": "In our tests of r²SCAN on three strongly magnetic metals, the net moment's fall with pressure was within 12% of the measured one in two of them, but three times too small in YFe₂, and in 29 crystals whose d ln m/d ln V was 1 or more, another meta-GGA found no magnetic order in half, and typically differed by a factor of two in the rest."}, "notes": ["The remaining notes are on the crystal's structure and ground state.", "Without a U, r²SCAN can turn an insulating sulfide or selenide with moments into a metal, as r²SCAN did GaV₄S₈ in our tests, though most such metals had no gap in HSE06 either.", "r²SCAN can give a metal moments that are too large, or that the real one lacks, and can choose the wrong order."], "caution": "The crystal's structure or ground state is in some doubt; see the notes after the results.", "values": {"log_moment_slope_with_log_volume": 1.16, "hydrostatic_bulk_modulus_GPa": 79.1}, "structure": {"cell": {"a": 12.921, "b": 3.592, "c": 6.288, "beta": 116.13}, "sites": [["Rh", "2a", 0, 0, 0], ["V", "4i", 0.2613, 0, 0.3037], ["Se", "4i", 0.1099, 0, 0.4436], ["Se", "4i", 0.365, 0, 0.0223]], "relaxed_in": "r²SCAN", "starting_structure": "a calculated one, made by putting other elements into a structure from the Materials Project or the Crystallography Open Database and relaxing it with the learned potential PET-OMat"}, "ground_state": {"method": "r²SCAN", "program": "dft", "energy_above_hull_meV_per_atom": 42, "magnetic_order": "antiferromagnetic"}, "notes_on_the_results": {"notes": ["With 2% less and more volume (steps of 0.02 in ln V), and the shape and atoms relaxed, in the same magnetic order, the pressure changes by +1.66 and −1.50 GPa, which is a bulk modulus of 79.1 GPa. Each 1% of volume changes a by 0.29%, b by 0.37% and c by 0.35%, and the angles too.", "The integral of the spin density's size, which is 0.68 μB per atom, changes by −2.35% when squeezed and by +2.30% when stretched, so d ln m/d ln V is 1.16.", "The remaining notes are on the crystal's structure and ground state.", "In its magnetic order, a distortion strains the crystal by up to 0.3% and shifts atoms by up to 0.04 Å, which is averaged out in the structure that is given."]}, "run_times": {"this_property": ["r²SCAN relaxation in a fixed cell, 9 runs (14 atoms, 336 k-points, spin-polarised): from 64 s (3 steps) to 1.9 min (5 steps) on 16 vCPUs, summing to 14 min."]}}